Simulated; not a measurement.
{"property": "how strain changes a point defect's energies", "host": "L1₂ Al3Sc", "formula": "Al3Sc", "defect": "Cr on a site of Sc", "symbol": "Cr_Sc", "method": "Plane-wave PAW DFT, in a supercell of 108 sites with 6×6×6 k-points, Methfessel–Paxton smearing of 0.2 eV and the defect's own symmetry, at 0 K and without vibrations, dispersion or spin–orbit coupling. It started on that site and was rattled and relaxed, and no other site was searched. PBEsol relaxed the atoms to 0.005 eV/Å without strain, and to 0.01 at each strain of the series. r²SCAN and RPBE each moved the atoms again, without strain. Each method has its own lattice and elastic constants, and its cutoff's middle is 390 eV in PBEsol, 570 eV in r²SCAN and 390 eV in RPBE. Each relaxed cell was searched for lower electronic states of that symmetry. A strained one starts from the unstrained structure and magnetic order, so another form may come lower under strain. Dipoles come from the stress less the perfect supercell's, averaged over the defect's own symmetry.", "known_error": "On about 4×4×4 k-points the main method (PBEsol, or RPBE in Fe, Co and Ni) missed 63 measured volumes of solutes and vacancies in elemental metals by just over 25% of their mean size on average, with every clear sign right, which narrowly fails a mark that was set beforehand. It was worst in iron and for both vacancies that were checked, whose contractions came out about twice the measured ones. No compound was checked. The series' departures from straight lines depend on the k-mesh, and are unsure.", "definitions": "Strain and stress are positive in tension. The conventional cell's a lies along x and its b in the plane of x and y, and tensors are listed as xx, yy, zz, yz, xz and xy. The elastic dipole is minus the formation energy's slope in the strain, with the atoms' chemical potentials fixed. The relaxation volume is that energy's slope in the pressure, where 1 Å³ is 6.24 meV/GPa. It's the crystal's change of volume at a fixed number of sites. An atom's listed neighbours are only its nearest, and may leave out bonds that are over about a tenth longer. Under biaxial strain the crystal is a film on the named plane with a free face, and under uniaxial stress a bar along the named direction with free sides, both by linear elasticity.", "notes": [], "host_crystal": {"space_group": "Pm-3m", "a_b_c_Å": {"PBEsol": [4.071, 4.071, 4.071], "r²SCAN": [4.086, 4.086, 4.086], "RPBE": [4.138, 4.138, 4.138]}, "volume_per_atom_Å3": {"PBEsol": 16.87, "r²SCAN": 17.06, "RPBE": 17.71}, "bulk_modulus_GPa": {"PBEsol": 92, "r²SCAN": 94, "RPBE": 83}, "elastic_constants_in_PBEsol_GPa": {"C11": 192, "C12": 42, "C44": 78}}, "structure_in_PBEsol": {"point_group_within_0.04_Å": "m-3m", "in_words": "One Cr has 12 Al at 2.81 Å, and lies on a site of Sc, which in the perfect crystal has 12 neighbours at a mean 2.88 Å. The largest moments, in μB, are 2.40 on Cr.", "nearest_atoms_Å": ["Cr 0.00 0.00 0.00", "Al 0.00 1.99 1.99", "Al 1.99 0.00 1.99", "Al 1.99 1.99 0.00", "Al 0.00 -1.99 -1.99", "Al -1.99 -1.99 0.00", "Al 0.00 1.99 -1.99", "Al 1.99 0.00 -1.99", "Al -1.99 0.00 1.99", "Al -1.99 1.99 0.00", "Al -1.99 0.00 -1.99", "Al 0.00 -1.99 1.99", "Al 1.99 -1.99 0.00"]}, "change_in_the_cell's_moment_μB": {"PBEsol": 2.5, "r²SCAN": 3.1, "RPBE": 2.8}, "guest's_moment_μB": {"PBEsol": 2.4, "r²SCAN": 3.1, "RPBE": 2.8}, "Bader_charges_and_volumes_in_PBEsol": "Cr -0.06 e and 15.7 Å³; the perfect host's Al -0.36 e and 18.4 Å³; the perfect host's Sc +1.09 e and 12.2 Å³", "elastic_dipole_eV": {"PBEsol": [-4.9, -4.9, -4.9, 0.0, 0.0, 0.0], "r²SCAN": [-4.0, -4.0, -4.0, 0.0, 0.0, 0.0], "RPBE": [-4.1, -4.1, -4.1, 0.0, 0.0, 0.0]}, "relaxation_volume_Å3": {"PBEsol": -8.5, "r²SCAN": -6.7, "RPBE": -7.9}, "slopes_of_the_formation_energy": {"meV_per_%_of_biaxial_strain": {"(0 0 1)": {"PBEsol": 77, "r²SCAN": 63, "RPBE": 64}}, "meV_per_%_of_strain_under_uniaxial_stress": {"[1 0 0]": {"PBEsol": 31, "r²SCAN": 26, "RPBE": 26}}}, "agreement_of_the_methods": "Each of the defect's volumes and slopes has 3 methods. Of the 3 that aren't close to zero, they agree on every sign, and their range is a median 18% of the largest size.", "series_in_PBEsol": {"hydrostatic_pressure": {"volume_change_%": [-1.5, 0.0, 1.5], "pressure_GPa": [1.42, 0.0, -1.33], "defect": {"change_in_formation_energy_meV": [-76, 0, 72], "mean_distance_from_Cr_to_its_12_nearest_Al_Å": [2.798, 2.812, 2.826]}}, "biaxial_strain_on_(0 0 1)": {"strain_%": [-2.0, -1.0, 0.0, 1.0, 2.0], "stress_GPa": [-4.75, -2.26, 0.0, 2.05, 3.88], "volume_change_per_unit_strain": 1.56, "defect": {"change_in_formation_energy_meV": [-185, -84, 0, 69, 125], "mean_distance_from_Cr_to_its_12_nearest_Al_Å": [2.784, 2.798, 2.812, 2.826, 2.84]}}, "uniaxial_stress_along_[1 0 0]": {"strain_%": [-1.0, 0.0, 1.0], "stress_GPa": [-1.79, 0.0, 1.74], "volume_change_per_unit_strain": 0.64, "defect": {"change_in_formation_energy_meV": [-35, 0, 28], "mean_distance_from_Cr_to_its_12_nearest_Al_Å": [2.806, 2.812, 2.818]}}}, "run_times": ["PBEsol relaxation, in the DFT code (108 atoms): 32 s on 32 vCPUs (AMD EPYC).", "PBEsol relaxation and search for lower states of the perfect supercell, in the DFT code (108 atoms): 32 s on 32 vCPUs (AMD EPYC).", "PBEsol relaxation and search for lower states, in the DFT code (108 atoms): 55 s on 32 vCPUs (AMD EPYC).", "PBEsol relaxations and searches for lower states under strain of the perfect supercell, in the DFT code, 3 runs (108 atoms): 64 to 221 s each on 32 vCPUs (AMD EPYC).", "PBEsol relaxations and searches for lower states under strain, in the DFT code, 3 runs (108 atoms): 92 to 676 s each on 32 vCPUs (AMD EPYC, Intel Xeon).", "r²SCAN relaxation and search for lower states of the perfect supercell, in the DFT code (108 atoms): 53 s on 32 vCPUs (AMD EPYC).", "r²SCAN relaxation and search for lower states, in the DFT code (108 atoms): 120 s on 32 vCPUs (AMD EPYC).", "RPBE relaxation and search for lower states of the perfect supercell, in the DFT code (108 atoms): 46 s on 32 vCPUs (AMD EPYC).", "RPBE relaxation and search for lower states, in the DFT code (108 atoms): 114 s on 32 vCPUs (Intel Xeon)."]}